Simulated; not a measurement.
{"formula": "Zr3Au2Al7", "space_group": "R-3m", "property": "electric field gradients and quadrupole couplings", "method": {"name": "r²SCAN", "program": "dft", "known_error": "These runs use's own PAW data, which differ from the ground state's."}, "notes": ["The gradients are for atoms at rest. Vzz is the tensor's principal value of largest size. A coupling is the size of eQVzz/h, for the isotope's tabulated quadrupole moment Q (Stone, IAEA, INDC(NDS)-0833, 2021). A site's number counts its element's sites in the structure's order.", "Spin–orbit coupling is left out, which can move the gradients at and beside Au. In our tests it moved some heavy elements' by next to nothing, and Bi's in Bi₂Se₃ by over half."], "values": {"sites": {"Zr1": {"Vzz_1e21_V_per_m2": -0.91, "asymmetry": 0.0, "isotope": "91Zr", "quadrupole_coupling_size_MHz": 3.85, "highest_NQR_line_MHz": 1.16}, "Zr2": {"Vzz_1e21_V_per_m2": 1.77, "asymmetry": 0.0, "isotope": "91Zr", "quadrupole_coupling_size_MHz": 7.54, "highest_NQR_line_MHz": 2.26}, "Au": {"Vzz_1e21_V_per_m2": -9.93, "asymmetry": 0.0, "Vzz_axis": "along c", "isotope": "197Au", "quadrupole_coupling_size_MHz": 131, "highest_NQR_line_MHz": 65.7}, "Al1": {"Vzz_1e21_V_per_m2": -0.16, "asymmetry": 0.0, "isotope": "27Al", "quadrupole_coupling_size_MHz": 0.567, "highest_NQR_line_MHz": 0.17}, "Al2": {"Vzz_1e21_V_per_m2": 0.43, "asymmetry": 0.6, "isotope": "27Al", "quadrupole_coupling_size_MHz": 1.52, "highest_NQR_line_MHz": 0.431}}}, "structure": {"cell": {"a": 5.351, "c": 25.277}, "sites": [["Zr", "3a", 0, 0, 0], ["Zr", "6c", 0, 0, 0.1429], ["Au", "6c", 0, 0, 0.3345], ["Al", "3b", 0, 0, 0.5], ["Al", "18h", 0.1634, 0.8366, 0.2484]], "relaxed_in": "r²SCAN", "starting_structure": "a calculated one from the Alexandria database"}, "ground_state": {"method": "r²SCAN", "program": "dft", "energy_above_hull_meV_per_atom": 81, "magnetic_order": "none"}, "notes_on_the_results": {"notes": ["By Löwdin's projections in the DFT code, Au's d orbitals hold 9.57 electrons, and dxy + dx²−y² − (dxz + dyz)/2 − dz² is +0.05, with z along the axis of Vzz. These counts move charge from anions to cations, so they compare only between sites with like neighbours, and to about 0.03 electron. A positive imbalance makes Vzz more positive, but uneven p orbitals, which aren't counted, often outweigh it.", "The gradient at Au is less sure than the known error says. Those of linear gold(I) were 11 to 38% too small, and those of square-planar gold(III) up to 1.9 mm/s off, most of all where the measured one is near zero.", "At Zr1, Zr2, Al1 and Al2, a coarser mesh of k-points may change the gradient by up to a quarter, or by 0.04 × 10²¹ V/m² where it is small."]}, "run_times": {"this_property": ["r²SCAN single point with electric field gradients (12 atoms, 864 k-points): 22 s on 4 vCPUs (Intel Xeon).", "r²SCAN single point with electric field gradients on a coarser k-mesh as a check (12 atoms, 500 k-points): 33 s on 4 vCPUs (Intel Xeon).", "r²SCAN single point (12 atoms, 500 k-points): 25 s on 4 vCPUs (Intel Xeon).", "Together these used 5.3 vCPU-minutes."]}}